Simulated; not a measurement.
{"guest": "W", "face": "ZrSi₂(021)", "about": "W in place of Si, from the face inwards. That bears on whether it gathers at the face of a growing film of ZrSi2, or is buried in it. The face was cut from the crystal with a = 3.70, b = 14.79, c = 3.67 Å, with Si outermost.", "method": "Plane-wave PAW DFT in VASP 6.6.1, with its usual datasets at 450 eV. rev-vdW-DF2 made the structures, from the proposals of the learned potential PET-MAD. RPBE, BEEF-vdW and r²SCAN+rVV10 are single points on those, with all lengths scaled to each one's own lattice. The face is an ideal one, in a small cell with no other defect, and energies are electronic unless they say otherwise. The slab is Zr16Si32, 12.2 Å thick with its lowest 16 atoms held, in a cell of 0.61 nm² by 25.7 Å. Its k-mesh is 3×3 for structures and 4×5 shifted for energies, which are extrapolated from a Gaussian smearing of 0.2 eV, and have a dipole correction. The slab's runs have no spin, and each state was tested for a magnet from one start in rev-vdW-DF2. Against rev-vdW-DF2's, lengths are +0.7% in RPBE, +0.0% in BEEF-vdW, -0.2% in r²SCAN+rVV10. The guest is counted from solid W, and the atom that it replaces from solid Si, which needn't be in equilibrium with this compound.", "search": "One Si atom was replaced in each of 4 of its planes, which belong to 2 unlike sublattices. Energies are compared within each. At each site, PET-MAD relaxed 32 starts up to 1.5 Å off the site, and DFT the lowest one or two that stayed within 2.4 Å of it and left the other atoms on theirs. Any structure in which whole planes of the film had slid was set aside, even if lower, since these values are for the unfaulted film. The guest may be lower between the atoms, on top of the face, or where a neighbour has filled the site, none of which is sought here, and nor is any barrier.", "known_errors": ["Our check against measurements, mostly quoted ones, had only lone atoms in pure metals, with no halogen and only two on a lattice site. It added the interstitials' zero-point energies. For the deepest H's energy against the enthalpy of solution in the bulk, in 14 cases (H), rev-vdW-DF2 was off by a mean 0.11 eV (24% of their mean size), and by 21% in the changes between them, which met our mark. The first figure is 42% in RPBE, 52% in BEEF-vdW and 23% in r²SCAN+rVV10. For the face's state against the deepest, beside the enthalpy of segregation, in 15 cases (C, S, Si and H), rev-vdW-DF2 was off by a mean 0.29 eV (23% of their mean size), and by 56% in the changes between them, which missed our mark. The first figure is 25% in RPBE, 25% in BEEF-vdW and 30% in r²SCAN+rVV10. Those on a lattice site were off by 0.70 eV (50%) and 0.75 eV (79%), against measurements that we had marked beforehand as weak.", "In random samples, the differences between a case's states and tops moved by a mean 0.01 eV (1% of their mean size) and at most 0.10 eV, in 174 cases, with two more k-points each way in rev-vdW-DF2. Lone atoms' formation energies then moved by a mean 0.01 eV (1% of their mean size) and at most 0.14 eV, in 171 cases. The Bader charges' grid wasn't tested.", "Our DFT code, a second code with its own datasets, differed on the energies between states and tops by a mean 0.02 eV (1% of their mean size) and at most 0.14 eV, in 122 cases, and in r²SCAN+rVV10 by a mean 0.02 eV (1% of their mean size) and at most 0.15 eV, in 122 cases. It didn't repeat the formation energies.", "On lattice sites, a larger slab moved those differences in rev-vdW-DF2 by a mean 0.11 eV (13% of their mean size) and at most 0.53 eV, in 18 cases, and the formation energies by a mean 0.09 eV (5% of their mean size) and at most 0.59 eV, in 20 cases.", "Between the atoms, a larger slab moved those differences in rev-vdW-DF2 by a mean 0.08 eV (4% of their mean size) and at most 0.37 eV, in 9 cases, and the formation energies by a mean 0.05 eV (4% of their mean size) and at most 0.20 eV, in 9 cases.", "With three times the starts, on the same potential, 1 of 119 states and 1 of 15 tops were new or over 0.05 eV lower."], "sites": [{"site_under_the_outermost_atoms_Å": 0.0, "sublattice": "A", "the_guest_lies": "in the site", "formation_energy_eV": {"rev-vdW-DF2": 3.45, "RPBE": 3.35, "BEEF-vdW": 3.38, "r²SCAN+rVV10": 3.72, "range": "0.37 eV, 11% of their mean size", "signs": "agree"}, "energy_over_that_at_5.6_Å_eV": {"rev-vdW-DF2": 0.9, "RPBE": 0.93, "BEEF-vdW": 0.91, "r²SCAN+rVV10": 1.15, "range": "0.25 eV, 26% of their mean size", "signs": "agree"}, "in_rev-vdW-DF2": {"move_off_the_site_Å": 0.14, "height_over_the_clean_face's_outermost_atoms_Å": 0.13, "nearest_neighbours_Å": {"Si": [2.44], "Zr": [2.81, 2.81, 2.84, 2.85]}, "bader_charge_e": -0.66, "largest_move_of_a_film_atom_Å": 0.07, "it_and_its_neighbours_Å": "W 0.00 0.00 0.13; Si -0.21 -0.04 -2.30; Zr -2.16 1.35 -1.06; Zr -1.37 -2.15 -1.06; Zr 2.01 -1.41 -1.29; Zr 1.23 2.13 -1.30"}}, {"site_under_the_outermost_atoms_Å": 0.4, "sublattice": "B", "the_guest_lies": "beside or over the vacancy, rather than in it", "formation_energy_eV": {"rev-vdW-DF2": 2.11, "RPBE": 1.86, "BEEF-vdW": 2.04, "r²SCAN+rVV10": 1.98, "range": "0.25 eV, 13% of their mean size", "signs": "agree"}, "energy_over_that_at_5.3_Å_eV": {"rev-vdW-DF2": -1.14, "RPBE": -1.1, "BEEF-vdW": -1.12, "r²SCAN+rVV10": -1.23, "range": "0.13 eV, 11% of their mean size", "signs": "agree"}, "in_rev-vdW-DF2": {"move_off_the_site_Å": 1.7, "height_over_the_clean_face's_outermost_atoms_Å": -2.11, "nearest_neighbours_Å": {"Si": [2.38, 2.39, 2.41, 2.41], "Zr": [2.81, 2.9, 3.04, 3.08, 3.2]}, "bader_charge_e": -0.55, "largest_move_of_a_film_atom_Å": 1.38, "it_and_its_neighbours_Å": "W 0.00 0.00 -2.11; Si 1.62 0.48 -3.78; Si 0.92 -1.57 -0.55; Si -2.06 -0.32 -3.32; Si 0.14 2.38 -1.70; Zr 2.50 0.75 -1.07; Zr -1.74 -2.15 -1.24; Zr -0.03 -1.72 -4.61; Zr -2.56 1.49 -1.29; Zr -0.83 1.86 -4.57"}}, {"site_under_the_outermost_atoms_Å": 5.3, "sublattice": "B", "the_guest_lies": "beside or over the vacancy, rather than in it", "formation_energy_eV": {"rev-vdW-DF2": 3.25, "RPBE": 2.96, "BEEF-vdW": 3.16, "r²SCAN+rVV10": 3.21, "range": "0.29 eV, 9% of their mean size", "signs": "agree"}, "in_rev-vdW-DF2": {"move_off_the_site_Å": 1.81, "height_over_the_clean_face's_outermost_atoms_Å": -3.48, "nearest_neighbours_Å": {"Si": [2.34, 2.34, 2.42, 2.47], "Zr": [2.89, 2.89, 2.89, 2.98, 2.99]}, "bader_charge_e": -0.67, "largest_move_of_a_film_atom_Å": 0.36, "it_and_its_neighbours_Å": "W 0.00 0.00 -3.48; Si -0.36 -2.29 -3.78; Si -1.29 1.92 -3.80; Si 2.03 0.46 -2.25; Si -1.75 -0.39 -1.78; Zr 1.55 2.28 -4.34; Zr 2.39 -1.40 -4.33; Zr -2.61 -0.60 -4.57; Zr -0.07 1.83 -1.13; Zr 0.73 -1.68 -1.12"}}, {"site_under_the_outermost_atoms_Å": 5.6, "sublattice": "A", "the_guest_lies": "beside or over the vacancy, rather than in it", "formation_energy_eV": {"rev-vdW-DF2": 2.54, "RPBE": 2.42, "BEEF-vdW": 2.47, "r²SCAN+rVV10": 2.57, "range": "0.15 eV, 6% of their mean size", "signs": "agree"}, "in_rev-vdW-DF2": {"move_off_the_site_Å": 0.83, "height_over_the_clean_face's_outermost_atoms_Å": -5.91, "nearest_neighbours_Å": {"Si": [2.66, 2.68, 2.8, 2.81, 2.84, 2.88], "Zr": [2.74, 2.74, 2.75, 2.75]}, "bader_charge_e": -0.25, "largest_move_of_a_film_atom_Å": 0.44, "it_and_its_neighbours_Å": "W 0.00 0.00 -5.91; Si 1.03 0.22 -3.47; Si 2.54 0.56 -6.57; Zr 0.44 2.07 -7.65; Zr 1.28 -1.69 -7.65; Zr -1.30 1.69 -4.17; Zr -0.46 -2.09 -4.18; Si -2.24 1.37 -6.90; Si -1.44 -2.20 -6.91; Si -2.69 -0.60 -5.24; Si -1.02 -0.24 -8.60"}}], "doubts": ["Some of these results are doubtful; see the notes after them."], "notes_on_the_results": {"doubts": ["The state at 0.4 Å has one of the film's atoms 1.4 Å off its site, so its energy includes that rearrangement."]}, "run_times": ["rev-vdW-DF2 single points on a crystal at several volumes in VASP, 3 runs (1 to 6 atoms): 395 to 877 s each on 16 vCPUs (AMD EPYC).", "RPBE single points on a crystal at several volumes in VASP, 3 runs (1 to 6 atoms): 21 to 248 s each on 16 vCPUs (AMD EPYC, Intel Xeon).", "BEEF-vdW single points on a crystal at several volumes in VASP, 3 runs (1 to 6 atoms): 228 to 932 s each on 16 vCPUs (AMD EPYC, Intel Xeon).", "r²SCAN+rVV10 single points on a crystal at several volumes in VASP, 3 runs (1 to 6 atoms): 94 to 2,069 s each on 16 vCPUs (AMD EPYC).", "a search with the learned potential PET-MAD, 5 runs (48 atoms): 35 to 58 s each on 16 vCPUs (AMD EPYC, Intel Xeon).", "rev-vdW-DF2 relaxation of a slab in VASP, with the learned potential PET-MAD choosing the steps, 8 runs (48 atoms): 374 to 1,455 s each on 16 vCPUs (AMD EPYC, Intel Xeon).", "rev-vdW-DF2 single point on a slab in VASP, with Bader's charges by critic2, 10 runs (48 atoms): 428 to 1,176 s each on 16 vCPUs (AMD EPYC, Intel Xeon).", "RPBE, BEEF-vdW and r²SCAN+rVV10 single points on a slab in VASP, 5 runs (48 atoms): 1,250 to 6,051 s each on 16 vCPUs (AMD EPYC, Intel Xeon).", "rev-vdW-DF2 test for spin in VASP, 5 runs (48 atoms): 769 to 1,243 s each on 16 vCPUs (AMD EPYC)."]}